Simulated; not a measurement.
{"formula": "Mn3CoSi", "space_group": "P2_13", "property": "magnetic moments under pressure", "method": {"name": "r²SCAN, from cells of slightly less and more volume with the shape and atoms relaxed, at 0 K", "program": "dft", "known_error": "In our tests of r²SCAN on three strongly magnetic metals, the net moment's fall with pressure was within 12% of the measured one in two of them, but three times too small in YFe₂, and in 29 crystals whose d ln m/d ln V was 1 or more, another meta-GGA found no magnetic order in half, and typically differed by a factor of two in the rest."}, "notes": ["r²SCAN can give V, Cr or Mn moments that are too large, or that the real metal lacks, and may then make it far too soft. In one test, on ten metals in which a third or more of the atoms were of those elements and had at least 1 μB, three bulk moduli were 24 to 43% below the measured ones, and the rest within 18%.", "The remaining notes are on the crystal's structure and ground state.", "r²SCAN puts the magnetic metals Cr, Fe and Co too low in energy beside many of their compounds, so one that has been made can seem unstable, most of all where that element is among its competing phases.", "r²SCAN can give a metal moments that are too large, or that the real one lacks, and can choose the wrong order.", "r²SCAN's large moments on Mn made several metals' volumes over 5% too large in our tests."], "caution": "The crystal's structure or ground state is in some doubt; see the notes after the results.", "structure": {"cell": {"a": 6.279}, "sites": [["Mn", "12b", 0.0448, 0.1231, 0.7976], ["Co", "4a", 0.1826, 0.1826, 0.1826], ["Si", "4a", 0.5656, 0.5656, 0.5656]], "relaxed_in": "r²SCAN", "starting_structure": "a calculated one from the Alexandria database"}, "values": {"log_moment_slope_with_log_volume": 0.92, "hydrostatic_bulk_modulus_GPa": 131}, "ground_state": {"method": "r²SCAN", "program": "dft", "energy_above_hull_meV_per_atom": 42, "magnetic_order": "ferrimagnetic", "kind_of_order_is_decided_in_this_method": false}, "notes_on_the_results": {"notes": ["With 2% less and more volume (steps of 0.02 in ln V), and the shape and atoms relaxed, in the same magnetic order, the pressure changes by +2.73 and −2.51 GPa, which is a bulk modulus of 131 GPa.", "The integral of the spin density's size, which is 2.29 μB per atom, changes by −1.87% when squeezed and by +1.81% when stretched, so d ln m/d ln V is 0.92. The net moment changes by −0.052 and +0.054 μB per formula unit.", "The remaining notes are on the crystal's structure and ground state.", "The magnetic order is undecided, since the lowest states are too close to rank with confidence.", "A non-collinear magnetic order, of which none was calculated, is likely to be lower.", "In its magnetic order, a distortion strains the crystal by up to 1.3% and shifts atoms by up to 0.06 Å, which is averaged out in the structure that is given."]}, "run_times": {"this_property": ["r²SCAN relaxation in a fixed cell, 6 runs (20 atoms, 360 k-points, spin-polarised): from 78 s (2 steps) to 2.2 min (5 steps) on 16 vCPUs (AMD EPYC), summing to 9.8 min."]}}